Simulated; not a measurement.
{"formula": "IrAlSi", "space_group": "Amm2", "property": "electric field gradients and quadrupole couplings", "method": {"name": "r²SCAN", "program": "dft", "known_error": "These runs use's own PAW data, which differ from the ground state's."}, "notes": ["The gradients are for atoms at rest. Vzz is the tensor's principal value of largest size. A coupling is the size of eQVzz/h, for the isotope's tabulated quadrupole moment Q (Stone, IAEA, INDC(NDS)-0833, 2021). A site's number counts its element's sites in the structure's order.", "Spin–orbit coupling is left out, which can move the gradients at and beside Ir. In our tests it moved some heavy elements' by next to nothing, and Bi's in Bi₂Se₃ by over half."], "caution": "Some of these results are doubtful; see the notes after them.", "values": {"sites": {"Ir1": {"Vzz_1e21_V_per_m2": 21.0, "asymmetry": 0.59, "Vzz_axis": "along a", "isotope": "191Ir", "quadrupole_coupling_size_MHz": 414, "highest_NQR_line_MHz": 218}, "Ir2": {"Vzz_1e21_V_per_m2": 29.4, "asymmetry": 0.42, "Vzz_axis": "along a", "isotope": "191Ir", "quadrupole_coupling_size_MHz": 580, "highest_NQR_line_MHz": 298}, "Al1": {"Vzz_1e21_V_per_m2": 1.48, "asymmetry": 0.01, "isotope": "27Al", "quadrupole_coupling_size_MHz": 5.26, "highest_NQR_line_MHz": 1.58}, "Al2": {"Vzz_1e21_V_per_m2": -1.7, "asymmetry": 0.53, "isotope": "27Al", "quadrupole_coupling_size_MHz": 6.02, "highest_NQR_line_MHz": 1.72}, "Si1": {"Vzz_1e21_V_per_m2": -1.95, "asymmetry": 0.52}, "Si2": {"Vzz_1e21_V_per_m2": -1.73, "asymmetry": 0.92}}}, "structure": {"cell": {"a": 3.504, "b": 10.782, "c": 6.904}, "sites": [["Ir", "2a", 0, 0, 0], ["Ir", "4e", 0.5, 0.1485, 0.4969], ["Al", "2a", 0, 0, 0.3626], ["Al", "4d", 0, 0.1997, 0.8107], ["Si", "2b", 0.5, 0, 0.7563], ["Si", "4e", 0.5, 0.1431, 0.1303]], "relaxed_in": "r²SCAN", "starting_structure": "a calculated one from the Alexandria database"}, "ground_state": {"method": "r²SCAN", "program": "dft", "energy_above_hull_meV_per_atom": 79, "magnetic_order": "none"}, "notes_on_the_results": {"notes": ["By Löwdin's projections in the DFT code, Ir1's d orbitals hold 8.12 electrons, and dxy + dx²−y² − (dxz + dyz)/2 − dz² is +0.05, with z along the axis of Vzz; Ir2's d orbitals hold 8.15 electrons, and dxy + dx²−y² − (dxz + dyz)/2 − dz² is −0.12, with z along the axis of Vzz. These counts move charge from anions to cations, so they compare only between sites with like neighbours, and to about 0.03 electron. A positive imbalance makes Vzz more positive, but uneven p orbitals, which aren't counted, often outweigh it.", "The gradient at Ir1 and Ir2 is less sure than the known error says.", "At Al1, Al2, Si1 and Si2, a coarser mesh of k-points may change the gradient by up to a quarter, or by 0.04 × 10²¹ V/m² where it is small.", "Where the asymmetry is near 1, Vzz's sign and axis say little.", "The remaining notes are on the crystal's structure and ground state.", "Another structure of this formula, one built by analogy with a form of UIrSi, in space group Pmn2_1, lies 69 meV per atom below the crystal."]}, "run_times": {"this_property": ["r²SCAN single point with electric field gradients (9 atoms, 3,072 k-points): 47 s on 4 vCPUs (Intel Xeon).", "r²SCAN single point with electric field gradients on a coarser k-mesh as a check (9 atoms, 1,500 k-points): 37 s on 4 vCPUs (Intel Xeon).", "r²SCAN single point (9 atoms, 672 k-points): 57 s on 4 vCPUs (Intel Xeon).", "Together these used 9.4 vCPU-minutes."]}}